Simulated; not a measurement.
{"formula": "TmNiO3", "space_group": "P2_1/c", "property": "orbital make-up of the electronic states", "method": {"name": "r²SCAN+U (U = 2.4 eV on Ni), with Löwdin's projections of the states", "program": "our DFT code", "known_error": "In our tests on eleven compounds of Cr to Ni, VASP's U, which acts on other orbitals than our DFT code's, gave the d states 1 to 9 points more of the valence edge, in one made the lowest empty state another band's, and moved the d states' centre up by up to 0.4 eV and the anion's p down by up to 0.6 in the five where those were compared, while another choice of orbitals often changes a share by 10 to 60% of itself."}, "notes": ["Our DFT code projects the states on free atoms' orbitals, made orthogonal by Löwdin's method, and our own script averages over energy, so counts and shares are approximate.", "A shell's centre is the mean energy of the middle 80% of its filled states, over all its element's atoms, and its marks are the means around their 10% and 90% points. Its count includes its share of the bonds, so a formally empty shell has one too.", "What a shell has below the lowest energy that is counted, as in the 2s bands of N, O and F, is left out, so its count can be short.", "Energies are from the valence-band top, and states are counted down to −12 eV. A shell may have gaps between its marks, so its centre is a mean and needn't be a level. Weight in a distant band can pull a mark far out, and the centre too.", "The U lowers the filled states of the shell that it acts on and raises the empty ones, so these figures depend on its size.", "The shares of the highest filled and the lowest empty state are means over any states that are degenerate with them. Those within 0.3 eV can differ, since a flatter band nearby can outweigh that state.", "The rest of the states lies in shells that aren't named, such as most elements' outer s, or in no orbital, as between the atoms. Most metals' empty p shells aren't projected on, so their neighbours' counts and shares take in part of that weight.", "The d shell of Tm is wide enough to take in part of the neighbours' states, so its weight in the filled states can be too high.", "The remaining notes are on the crystal's structure and ground state.", "Tm is calculated as trivalent, with its 4f electrons held in the core, so their moment and levels are left out. Its PAW file is pslibrary's, regenerated with an added f projector that was set by agreement with VASP.", "Tm's empty 4f level may really lie below the conduction band, and narrow the gap.", "In our tests on oxides of divalent Mn or Ni, the gap in r²SCAN with a U was mostly too narrow, by up to 1.8 eV.", "r²SCAN+U can choose the wrong magnetic order, or give one to a crystal that really has none."], "caution": "The crystal's structure or ground state is in some doubt; see the notes after the results.", "structure": {"cell": {"a": 5.103, "b": 5.487, "c": 8.922, "beta": 124.69}, "sites": [["Tm", "4e", 0.2271, 0.0784, 0.7494], ["Ni", "2a", 0, 0, 0], ["Ni", "2d", 0.5, 0, 0.5], ["O", "4e", 0.144, 0.1872, 0.4468], ["O", "4e", 0.2611, 0.7031, 0.4432], ["O", "4e", 0.3673, 0.0357, 0.2565]], "relaxed_in": "r²SCAN+U (U = 2.4 eV on Ni)", "starting_structure": "a measured one from the Crystallography Open Database"}, "values": {"filled_shells": {"Tm 5d": {"electrons_per_atom": 1.2, "centre_eV": -3.63, "lower_mark_eV": -5.9, "upper_mark_eV": -1.5}, "Ni 3d": {"electrons_per_atom": 8.1, "centre_eV": -3.69, "lower_mark_eV": -5.8, "upper_mark_eV": -1.3}, "O 2p": {"electrons_per_atom": 5.0, "centre_eV": -3.03, "lower_mark_eV": -5.7, "upper_mark_eV": -1.0}}, "shares_within_0.3_eV_of_the_valence_band_top_percent": {"O 2p": 69, "Ni 3d": 26, "Tm 5d": 2, "the rest": 3}, "shares_within_0.3_eV_of_the_conduction_band_bottom_percent": {"O 2p": 55, "Ni 3d": 37, "Tm 5d": 3, "the rest": 6}, "shares_of_the_highest_filled_state_percent": {"O 2p": 69, "Ni 3d": 26, "Tm 5d": 2, "the rest": 3}, "shares_of_the_lowest_empty_state_percent": {"O 2p": 55, "Ni 3d": 36, "Tm 5d": 3, "the rest": 7}, "other_spins_edge_below_the_valence_band_top_eV": 0.76, "other_spins_edge_above_the_conduction_band_bottom_eV": 1.28, "top_and_bottom_have_opposite_spins": false}, "ground_state": {"method": "r²SCAN+U", "program": "our DFT code", "energy_above_hull_meV_per_atom": 0, "magnetic_order_without_4f_moments": "ferromagnetic"}, "notes_on_the_results": {"notes": ["The remaining notes are on the crystal's structure and ground state.", "The electrons with a U may settle in several states, and this is the lowest that a search found in this cell."]}, "run_times": {"this_property": ["Our DFT code, r²SCAN+U single point with density of states (20 atoms, 144 k-points, 880-point k-mesh for the density of states, spin-polarised): 2.0 min on 16 vCPUs (AMD EPYC)."]}}